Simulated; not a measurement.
{"material": "amorphous As₁₉Te₅₉Se₂₂", "family": "selector and phase-change alloys", "design": {"base": "Te", "second": "Se", "second_percent": 22, "third": "As", "third_percent": 19, "fourth": null, "fourth_percent": 0}, "nominal_atomic_percent": {"As": 19.0, "Se": 22.0, "Te": 59.0}, "method": "A learned potential (a NEP) made 4 melts of about 100 atoms at 1400 K. The DFT code then cooled them on r²SCAN+rVV10's own forces, from 1200 to 300 K at 14 K/ps under 0.3 GPa, at Γ, with large-core PAW datasets, a cutoff of 300 eV, a smearing of 0.15 eV, steps of 10 fs and a loose convergence of the electrons. It then relaxed the atoms and the volume at 0 K, with its usual datasets. The load was chosen to bring six trial glasses near their measured densities when a learned potential cooled them. So fast a quench leaves more disorder than a real glass has, and the composition may really crystallise or unmix. The DFT code calculated the cells in r²SCAN+rVV10 at Γ, without spin. A cell counts as relaxed if no force is over 0.15 eV/Å. A learned potential proposes how the ions follow a strain or a field, and directions in which it slides are pinned. That can leave one cell's modulus a fifth too high. The moduli are Voigt's averages, an upper bound. Neighbours are counted within 0.4 Å of the sum of their covalent radii but not across four-membered rings, and their means are over the atoms. The mean bond length averages each kind of bond's median. The formation energy is from the elements' crystals, in the same build and at the same cutoff but on their own k-meshes, with no correction. The electrons' responses are plain r²SCAN's. ε∞ and the Born charges are by perturbation theory, on a shifted 2×2×2 mesh. The spectrum is the DFT code's, of independent electrons on a 2×2×2 mesh, with the empty bands raised by HSE06's shift. Tauc's line is fitted where α is 100,000 to 400,000 per cm. The index is at 1550 nm, from that spectrum alone. The index leaves out the defects' absorption, below the Tauc gap or under 0.25 eV in r²SCAN. From that cut up to the foot of the range of Tauc's fit, or to 0.2 eV above the cut if that is higher, ε₂ is capped by a curve of Tauc's form, (1 − cut/E)², which is scaled to meet the spectrum there, so that ε₂ falls to zero with no step. That shape is a choice. The index's standard error holds the cut and the cap still. A nearly gapless cell's index can be a fifth from the others'. In plain r²SCAN the mean gap of the cells is 0.79 eV at Γ, but 0.66 eV on the spectrum's mesh, so a gap at Γ can overstate a cell's band gap.", "check_against_measurements": "None of these values has been checked against measurements.", "density_g_per_cm3": {"mean": 5.194, "standard_error": 0.039, "cells": 4}, "youngs_modulus_gpa": null, "refractive_index": {"mean": 3.793, "standard_error": 0.097, "cells": 4}, "static_dielectric_constant": {"mean": 21.625, "standard_error": 1.646, "cells": 4}, "tauc_gap_ev": {"mean": 0.88, "standard_error": 0.031, "cells": 4}, "mean_coordination": {"mean": 2.27, "standard_error": 0.012, "cells": 4}, "mean_bond_length_angstrom": {"mean": 2.644, "standard_error": 0.008, "cells": 4}, "formation_energy_ev_per_atom": {"mean": 0.08, "standard_error": 0.002, "cells": 4}, "reuss_lower_bound_on_youngs_modulus_gpa": null, "neighbours": {"As": {"As": {"number": 0.342, "median_distance_angstrom": 2.517}, "Se": {"number": 1.092, "median_distance_angstrom": 2.422}, "Te": {"number": 1.605, "median_distance_angstrom": 2.653}}, "Se": {"As": {"number": 0.943, "median_distance_angstrom": 2.422}, "Se": {"number": 0.114, "median_distance_angstrom": 2.394}, "Te": {"number": 0.92, "median_distance_angstrom": 2.601}}, "Te": {"As": {"number": 0.517, "median_distance_angstrom": 2.653}, "Se": {"number": 0.343, "median_distance_angstrom": 2.601}, "Te": {"number": 1.271, "median_distance_angstrom": 2.801}}}, "spectrum": {"note": "Near and below the gap it includes the defect states that so fast a quench leaves. There one cell's transition can dominate, and so coarse a mesh can exaggerate it.", "photon_energy_ev": [0.4, 0.9, 1.4, 1.9, 2.4, 2.9, 3.4, 3.9], "epsilon_2": [0.0, 0.057, 5.661, 12.241, 14.572, 14.755, 13.64, 11.328]}, "each_cells_hse06_gap_between_levels_at_gamma_ev": [1.23, 1.135, 1.026, 1.186], "hse06_shift_of_the_spectrum_ev": 0.372, "each_cells_refractive_index": [3.523, 3.769, 3.98, 3.885], "notes_on_the_results": {"why_null": "Values of youngs_modulus_gpa and reuss_lower_bound_on_youngs_modulus_gpa that aren't known to be sound are left out.", "remarks": ["HSE06's highest filled and lowest empty levels at Γ may be a defect's.", "HSE06's shift is how much further apart it puts the six levels on each side of the gap, on average, than r²SCAN does.", "Tauc's line is fitted to the cells' mean r²SCAN spectrum of independent electrons, raised by HSE06's shift, where α is 100,000 to 400,000 cm⁻¹.", "The cells that have a spectrum have a mean density of 5.194 g/cm³.", "The index depends on the place and the shape of its cut. With a linear ramp from 0.2 eV below the cut to 0.2 eV above it, in place of the cap, it would be 3.792."]}, "run_times": ["melt and quench on a learned NEP in LAMMPS, and an anneal on PET-MAD-S 1.6, of which only 4 hot melts are used here, 6 runs (96 to 104 atoms): 662 to 1,360 s each on 4 vCPUs (AMD EPYC, Intel Xeon).", "r²SCAN+rVV10 dynamics in the DFT code, for one of a quench's four stages, 16 runs (96 to 104 atoms): 182 to 322 s each on one H100.", "r²SCAN+rVV10 relaxation, 4 runs (96 to 104 atoms): 161 to 450 s each on 8 vCPUs (AMD EPYC).", "r²SCAN optical spectrum and HSE06 levels in the DFT code, 4 runs (96 to 104 atoms): 148 to 240 s each on 16 vCPUs (AMD EPYC, Intel Xeon).", "r²SCAN+rVV10 elastic constants in the DFT code, with the ions' moves proposed by the learned potential PET-MAD-S 1.6, 4 runs (96 to 104 atoms): 292 to 433 s each on 16 vCPUs (AMD EPYC, Intel Xeon).", "r²SCAN response to a field in the DFT code, 4 runs (96 to 104 atoms): 22 to 42 s each on one H100.", "r²SCAN+rVV10 force constants in the DFT code, along moves proposed by the learned potential PET-MAD-S 1.6, 4 runs (96 to 104 atoms): 167 to 233 s each on 16 vCPUs (AMD EPYC, Intel Xeon)."]}